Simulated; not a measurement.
{"material": "amorphous Al₀.₅Sn₀.₅O₁.₀₇N₀.₄₆ on GaN", "family": "amorphous insulators on GaN and silicon carbide", "design": {"channel": "GaN", "host": "Al", "guest": "Sn", "share": 0.5, "nitrogen": 0.3}, "what": "one periodic stack of amorphous Al₀.₅Sn₀.₅O₁.₀₇N₀.₄₆ and GaN(0001), with two interfaces", "formula": "Al25Ga120Sn25H18N145O59", "method": "Quenched from the melt with the learned potential PET-MAD, and partly relaxed in r²SCAN with the channel's inner planes held. The barriers use this stack's line-up, HSE06 edges for the channel, and dielectric-dependent PBE0 edges for the vibrating glass. The channel is two mirrored halves, whose backs are capped with hydrogen and face each other across a gap.", "check_against_measurements": {"summary": "Barriers for holes were compared with 18 photoemission values from three groups, mostly of simple oxides on GaN. A change of insulator within one group's values was 0.63 eV off, against 1.03 eV for predicting no change, but among the metal oxides alone it was hardly better than predicting no change. Barriers for electrons failed the same check (1.6 eV off, no better than no change), and oxynitrides, the interface's own dipole and the other properties are unchecked.", "properties": {"barrier for holes": {"bar": "missed, with an error in a change of 0.63 eV, where 0.5 was allowed and predicting no change gives 1.03", "least_change_taken_as_resolved": "0.65 eV"}}, "failed": {"barrier for electrons": "an error in a change of 1.63 eV, against a bar of 0.50 and 1.60 for predicting no change"}}, "caveats": ["By our own rule, a cell is partly crystallised if its cations' strongest Bragg peak is over half a perfect crystal's. Glassy ones have 0.15 to 0.4 of it, and some lie between.", "The hybrid's gaps of these glasses can miss those of real films by about 2 eV either way. Silica's is 9.9 eV against a measured 8.9 (Afanas'ev and Stesmans, 2000), and MgO's barriers on GaN are 2.3 eV for holes and 0.1 for electrons, against a measured 1.2 and 2.8 (Supardan and colleagues, 2019)."], "caution": "Some of these results are doubtful; see the notes after them.", "against_photoemission": "This very pair wasn't compared. In the check's Al₂O₃ on GaN, the insulator's conduction edge over the channel's valence edge is 0.13 eV above the median of 3 series of measurements (whose values span 0.8 eV), and the barrier for holes is within 0.1 eV of the median of 2 series of measurements (whose values span 0.8 eV). In the check's Al₀.₆₄Ti₀.₃₆O₁.₆₈ on GaN, the insulator's conduction edge over the channel's valence edge is 1.55 eV above one group's measured value, and the barrier for holes is 0.66 eV above one group's measured value. Nitrogen moves the valence edge, and this design may miss by another amount.", "quench_ps": 13.8, "partly_crystallised": false, "strongest_bragg_peak_of_the_cations": 0.265, "barriers_ev": {"electrons": -0.07, "holes": -0.423}, "r2scan_gap_at_one_k_point_ev": 1.111, "largest_force_left_ev_angstrom": 0.088, "structure_from_learned_potential": {"lattice_angstrom": [[9.567, 5.524, 0.0], [-9.567, 5.524, 0.0], [0.0, 0.0, 48.355]], "sites_fractional": [["Ga", 0.997, 0.5, 0.5828], ["Ga", 0.1679, 0.834, 0.5799], ["Ga", 0.0026, 0.0017, 0.5802], ["Ga", 0.1692, 0.335, 0.5777], ["Ga", 0.3332, 0.6684, 0.5789], ["Ga", 0.331, 0.168, 0.5791], ["Ga", 0.5042, 0.504, 0.5789], ["Ga", 0.669, 0.8397, 0.5823], ["Ga", 0.4991, 0.0052, 0.582], ["Ga", 0.6673, 0.3348, 0.5803], ["Ga", 0.8359, 0.6683, 0.5813], ["Ga", 0.8318, 0.1654, 0.5816], ["N", 0.1638, 0.6637, 0.5671], ["N", 0.3341, 0.0021, 0.5663], ["N", 0.1662, 0.1679, 0.5654], ["N", 0.3363, 0.5035, 0.5661], ["N", 0.5007, 0.8376, 0.5679], ["N", 0.5005, 0.3348, 0.5671], ["N", 0.67, 0.673, 0.5673], ["N", 0.8346, 0.0025, 0.5672], ["N", 0.6676, 0.1676, 0.5674], ["N", 0.8338, 0.5008, 0.567], ["N", 0.001, 0.8342, 0.5666], ["N", 0.9986, 0.3342, 0.5683], ["Ga", 0.1653, 0.6658, 0.5268], ["Ga", 0.3337, 0.9999, 0.5266], ["Ga", 0.1663, 0.1659, 0.5258], ["Ga", 0.3342, 0.5008, 0.526], ["Ga", 0.5009, 0.8346, 0.5272], ["Ga", 0.5002, 0.3333, 0.5266], ["Ga", 0.6681, 0.6685, 0.527], ["Ga", 0.8333, 0.0002, 0.527], ["Ga", 0.6668, 0.1664, 0.5271], ["Ga", 0.8337, 0.5004, 0.527], ["Ga", 0.9999, 0.8333, 0.5267], ["Ga", 0.9989, 0.3335, 0.5272], ["N", 0.0, 0.5, 0.5133], ["N", 0.1667, 0.8333, 0.5133], ["N", 0.0, 0.0, 0.5133], ["N", 0.1667, 0.3333, 0.5133], ["N", 0.3333, 0.6667, 0.5133], ["N", 0.3333, 0.1667, 0.5133], ["N", 0.5, 0.5, 0.5133], ["N", 0.6667, 0.8333, 0.5133], ["N", 0.5, 0.0, 0.5133], ["N", 0.6667, 0.3333, 0.5133], ["N", 0.8333, 0.6667, 0.5133], ["N", 0.8333, 0.1667, 0.5133], ["Ga", 0.0, 0.5, 0.4728], ["Ga", 0.1667, 0.8333, 0.4728], ["Ga", 0.0, 0.0, 0.4728], ["Ga", 0.1667, 0.3333, 0.4728], ["Ga", 0.3333, 0.6667, 0.4728], ["Ga", 0.3333, 0.1667, 0.4728], ["Ga", 0.5, 0.5, 0.4728], ["Ga", 0.6667, 0.8333, 0.4728], ["Ga", 0.5, 0.0, 0.4728], ["Ga", 0.6667, 0.3333, 0.4728], ["Ga", 0.8333, 0.6667, 0.4728], ["Ga", 0.8333, 0.1667, 0.4728], ["N", 0.1667, 0.6667, 0.4596], ["N", 0.3333, 1.0, 0.4596], ["N", 0.1667, 0.1667, 0.4596], ["N", 0.3333, 0.5, 0.4596], ["N", 0.5, 0.8333, 0.4596], ["N", 0.5, 0.3333, 0.4596], ["N", 0.6667, 0.6667, 0.4596], ["N", 0.8333, 1.0, 0.4596], ["N", 0.6667, 0.1667, 0.4596], ["N", 0.8333, 0.5, 0.4596], ["N", 0.0, 0.8333, 0.4596], ["N", 1.0, 0.3333, 0.4596], ["Ga", 0.1667, 0.6667, 0.4191], ["Ga", 0.3333, 1.0, 0.4191], ["Ga", 0.1667, 0.1667, 0.4191], ["Ga", 0.3333, 0.5, 0.4191], ["Ga", 0.5, 0.8333, 0.4191], ["Ga", 0.5, 0.3333, 0.4191], ["Ga", 0.6667, 0.6667, 0.4191], ["Ga", 0.8333, 1.0, 0.4191], ["Ga", 0.6667, 0.1667, 0.4191], ["Ga", 0.8333, 0.5, 0.4191], ["Ga", 0.0, 0.8333, 0.4191], ["Ga", 1.0, 0.3333, 0.4191], ["N", 0.0, 0.5, 0.4059], ["N", 0.1667, 0.8333, 0.4059], ["N", 0.0, 0.0, 0.4059], ["N", 0.1667, 0.3333, 0.4059], ["N", 0.3333, 0.6667, 0.4059], ["N", 0.3333, 0.1667, 0.4059], ["N", 0.5, 0.5, 0.4059], ["N", 0.6667, 0.8333, 0.4059], ["N", 0.5, 0.0, 0.4059], ["N", 0.6667, 0.3333, 0.4059], ["N", 0.8333, 0.6667, 0.4059], ["N", 0.8333, 0.1667, 0.4059], ["Ga", 0.0, 0.5, 0.3654], ["Ga", 0.1667, 0.8333, 0.3654], ["Ga", 0.0, 0.0, 0.3654], ["Ga", 0.1667, 0.3333, 0.3654], ["Ga", 0.3333, 0.6667, 0.3654], ["Ga", 0.3333, 0.1667, 0.3654], ["Ga", 0.5, 0.5, 0.3654], ["Ga", 0.6667, 0.8333, 0.3654], ["Ga", 0.5, 0.0, 0.3654], ["Ga", 0.6667, 0.3333, 0.3654], ["Ga", 0.8333, 0.6667, 0.3654], ["Ga", 0.8333, 0.1667, 0.3654], ["N", 0.1667, 0.6667, 0.3522], ["N", 0.3333, 1.0, 0.3522], ["N", 0.1667, 0.1667, 0.3522], ["N", 0.3333, 0.5, 0.3522], ["N", 0.5, 0.8333, 0.3522], ["N", 0.5, 0.3333, 0.3522], ["N", 0.6667, 0.6667, 0.3522], ["N", 0.8333, 1.0, 0.3522], ["N", 0.6667, 0.1667, 0.3522], ["N", 0.8333, 0.5, 0.3522], ["N", 0.0, 0.8333, 0.3522], ["N", 1.0, 0.3333, 0.3522], ["H", 0.3333, 1.0, 0.3311], ["H", 0.1667, 0.1667, 0.3311], ["H", 0.3333, 0.5, 0.3311], ["H", 0.5, 0.8333, 0.3311], ["H", 0.6667, 0.6667, 0.3311], ["H", 0.6667, 0.1667, 0.3311], ["H", 0.8333, 0.5, 0.3311], ["H", 0.0, 0.8333, 0.3311], ["H", 1.0, 0.3333, 0.3311], ["Ga", 0.0044, 0.5026, 0.0005], ["Ga", 0.1732, 0.8355, 0.9994], ["Ga", 0.9995, 0.9963, 0.0016], ["Ga", 0.1693, 0.3293, 0.9999], ["Ga", 0.3316, 0.6593, 0.9976], ["Ga", 0.3379, 0.1653, 0.003], ["Ga", 0.5019, 0.4975, 0.9977], ["Ga", 0.6712, 0.8329, 0.0013], ["Ga", 0.5039, 0.9961, 0.0001], ["Ga", 0.6744, 0.3354, 0.9979], ["Ga", 0.8402, 0.6686, 0.0005], ["Ga", 0.8345, 0.1676, 0.0007], ["N", 0.171, 0.6671, 0.013], ["N", 0.3383, 0.9985, 0.0139], ["N", 0.1683, 0.1639, 0.0138], ["N", 0.3346, 0.4959, 0.0126], ["N", 0.4991, 0.827, 0.013], ["N", 0.5065, 0.3342, 0.0126], ["N", 0.6683, 0.6634, 0.0132], ["N", 0.8363, 0.0019, 0.0143], ["N", 0.6684, 0.1668, 0.0134], ["N", 0.8363, 0.4988, 0.0135], ["N", 0.0068, 0.8354, 0.0141], ["N", 0.0046, 0.3343, 0.0126], ["Ga", 0.1679, 0.6669, 0.0532], ["Ga", 0.3337, 0.9987, 0.0539], ["Ga", 0.1667, 0.1665, 0.0541], ["Ga", 0.3343, 0.5003, 0.053], ["Ga", 0.4995, 0.8322, 0.0532], ["Ga", 0.5021, 0.3347, 0.0532], ["Ga", 0.6666, 0.6656, 0.0533], ["Ga", 0.8335, 0.0003, 0.0542], ["Ga", 0.6665, 0.1671, 0.0534], ["Ga", 0.8333, 0.4994, 0.0535], ["Ga", 0.0011, 0.8334, 0.0539], ["Ga", 0.0009, 0.3336, 0.0534], ["N", 0.0, 0.5, 0.0669], ["N", 0.1667, 0.8333, 0.0669], ["N", 0.0, 0.0, 0.0669], ["N", 0.1667, 0.3333, 0.0669], ["N", 0.3333, 0.6667, 0.0669], ["N", 0.3333, 0.1667, 0.0669], ["N", 0.5, 0.5, 0.0669], ["N", 0.6667, 0.8333, 0.0669], ["N", 0.5, 0.0, 0.0669], ["N", 0.6667, 0.3333, 0.0669], ["N", 0.8333, 0.6667, 0.0669], ["N", 0.8333, 0.1667, 0.0669], ["Ga", 0.0, 0.5, 0.1074], ["Ga", 0.1667, 0.8333, 0.1074], ["Ga", 0.0, 0.0, 0.1074], ["Ga", 0.1667, 0.3333, 0.1074], ["Ga", 0.3333, 0.6667, 0.1074], ["Ga", 0.3333, 0.1667, 0.1074], ["Ga", 0.5, 0.5, 0.1074], ["Ga", 0.6667, 0.8333, 0.1074], ["Ga", 0.5, 0.0, 0.1074], ["Ga", 0.6667, 0.3333, 0.1074], ["Ga", 0.8333, 0.6667, 0.1074], ["Ga", 0.8333, 0.1667, 0.1074], ["N", 0.1667, 0.6667, 0.1207], ["N", 0.3333, 1.0, 0.1207], ["N", 0.1667, 0.1667, 0.1207], ["N", 0.3333, 0.5, 0.1207], ["N", 0.5, 0.8333, 0.1207], ["N", 0.5, 0.3333, 0.1207], ["N", 0.6667, 0.6667, 0.1207], ["N", 0.8333, 1.0, 0.1207], ["N", 0.6667, 0.1667, 0.1207], ["N", 0.8333, 0.5, 0.1207], ["N", 0.0, 0.8333, 0.1207], ["N", 1.0, 0.3333, 0.1207], ["Ga", 0.1667, 0.6667, 0.1611], ["Ga", 0.3333, 1.0, 0.1611], ["Ga", 0.1667, 0.1667, 0.1611], ["Ga", 0.3333, 0.5, 0.1611], ["Ga", 0.5, 0.8333, 0.1611], ["Ga", 0.5, 0.3333, 0.1611], ["Ga", 0.6667, 0.6667, 0.1611], ["Ga", 0.8333, 1.0, 0.1611], ["Ga", 0.6667, 0.1667, 0.1611], ["Ga", 0.8333, 0.5, 0.1611], ["Ga", 0.0, 0.8333, 0.1611], ["Ga", 1.0, 0.3333, 0.1611], ["N", 0.0, 0.5, 0.1744], ["N", 0.1667, 0.8333, 0.1744], ["N", 0.0, 0.0, 0.1744], ["N", 0.1667, 0.3333, 0.1744], ["N", 0.3333, 0.6667, 0.1744], ["N", 0.3333, 0.1667, 0.1744], ["N", 0.5, 0.5, 0.1744], ["N", 0.6667, 0.8333, 0.1744], ["N", 0.5, 0.0, 0.1744], ["N", 0.6667, 0.3333, 0.1744], ["N", 0.8333, 0.6667, 0.1744], ["N", 0.8333, 0.1667, 0.1744], ["Ga", 0.0, 0.5, 0.2148], ["Ga", 0.1667, 0.8333, 0.2148], ["Ga", 0.0, 0.0, 0.2148], ["Ga", 0.1667, 0.3333, 0.2148], ["Ga", 0.3333, 0.6667, 0.2148], ["Ga", 0.3333, 0.1667, 0.2148], ["Ga", 0.5, 0.5, 0.2148], ["Ga", 0.6667, 0.8333, 0.2148], ["Ga", 0.5, 0.0, 0.2148], ["Ga", 0.6667, 0.3333, 0.2148], ["Ga", 0.8333, 0.6667, 0.2148], ["Ga", 0.8333, 0.1667, 0.2148], ["N", 0.1667, 0.6667, 0.2281], ["N", 0.3333, 1.0, 0.2281], ["N", 0.1667, 0.1667, 0.2281], ["N", 0.3333, 0.5, 0.2281], ["N", 0.5, 0.8333, 0.2281], ["N", 0.5, 0.3333, 0.2281], ["N", 0.6667, 0.6667, 0.2281], ["N", 0.8333, 1.0, 0.2281], ["N", 0.6667, 0.1667, 0.2281], ["N", 0.8333, 0.5, 0.2281], ["N", 0.0, 0.8333, 0.2281], ["N", 1.0, 0.3333, 0.2281], ["H", 0.3333, 1.0, 0.2492], ["H", 0.1667, 0.1667, 0.2492], ["H", 0.3333, 0.5, 0.2492], ["H", 0.5, 0.8333, 0.2492], ["H", 0.6667, 0.6667, 0.2492], ["H", 0.6667, 0.1667, 0.2492], ["H", 0.8333, 0.5, 0.2492], ["H", 0.0, 0.8333, 0.2492], ["H", 1.0, 0.3333, 0.2492], ["O", 0.878, 0.9635, 0.8124], ["Sn", 0.6822, 0.0871, 0.7881], ["Sn", 0.343, 0.4935, 0.6393], ["O", 0.9086, 0.554, 0.9125], ["O", 0.4679, 0.3678, 0.7919], ["O", 0.0028, 0.0302, 0.9627], ["O", 0.9579, 0.3058, 0.9133], ["O", 0.8968, 0.4414, 0.7558], ["O", 0.0918, 0.8172, 0.9009], ["N", 0.2472, 0.0184, 0.6675], ["O", 0.0014, 0.5134, 0.9618], ["O", 0.8221, 0.1518, 0.6214], ["Sn", 0.9545, 0.3222, 0.6478], ["N", 0.7914, 0.3348, 0.6654], ["Sn", 0.0147, 0.8488, 0.6395], ["O", 0.2987, 0.8387, 0.8018], ["O", 0.718, 0.5532, 0.6675], ["Sn", 0.2702, 0.998, 0.8884], ["N", 0.6774, 0.3285, 0.9576], ["Sn", 0.1034, 0.7018, 0.8054], ["Al", 0.0454, 0.6029, 0.7404], ["O", 0.1793, 0.7112, 0.7167], ["N", 0.0389, 0.742, 0.6728], ["Sn", 0.5039, 0.8542, 0.6422], ["O", 0.2979, 0.1187, 0.7581], ["Sn", 0.7008, 0.8241, 0.8319], ["N", 0.503, 0.993, 0.9609], ["Al", 0.997, 0.406, 0.7789], ["Sn", 0.154, 0.6655, 0.6423], ["Al", 0.1815, 0.1615, 0.7421], ["O", 0.4955, 0.66, 0.6609], ["Sn", 0.5853, 0.0385, 0.8538], ["Sn", 0.3329, 0.4827, 0.9386], ["O", 0.9995, 0.2783, 0.7172], ["O", 0.8219, 0.0059, 0.9125], ["Al", 0.5548, 0.2657, 0.7981], ["Sn", 0.8193, 0.4066, 0.8281], ["O", 0.511, 0.5194, 0.6175], ["O", 0.5898, 0.6383, 0.8184], ["O", 0.0057, 0.0617, 0.7515], ["O", 0.6181, 0.0162, 0.6687], ["Sn", 0.6303, 0.7608, 0.7421], ["O", 0.3054, 0.1498, 0.6171], ["N", 0.9832, 0.496, 0.6234], ["O", 0.2286, 0.1864, 0.7079], ["O", 0.1124, 0.8742, 0.8294], ["N", 0.8613, 0.8445, 0.8628], ["N", 0.3758, 0.9572, 0.8581], ["Al", 0.2966, 0.2172, 0.7902], ["O", 0.6101, 0.9415, 0.8182], ["O", 0.1548, 0.5269, 0.7614], ["N", 0.9015, 0.2125, 0.78], ["Al", 0.183, 0.2217, 0.8886], ["N", 0.6562, 0.2061, 0.8223], ["O", 0.0076, 0.6931, 0.7704], ["Sn", 0.3324, 0.665, 0.7007], ["Al", 0.3686, 0.1952, 0.6834], ["N", 0.5056, 0.4968, 0.9579], ["O", 0.1958, 0.3338, 0.6156], ["Sn", 0.0173, 0.6962, 0.9418], ["O", 0.3919, 0.9871, 0.7139], ["O", 0.8195, 0.5411, 0.854], ["O", 0.179, 0.8401, 0.9614], ["Sn", 0.859, 0.6991, 0.6949], ["O", 0.5564, 0.7424, 0.9142], ["Al", 0.884, 0.1636, 0.8908], ["O", 0.513, 0.2642, 0.7145], ["Al", 0.9708, 0.0893, 0.7861], ["N", 0.6911, 0.8519, 0.9621], ["N", 0.8372, 0.6602, 0.6205], ["N", 0.8571, 0.6927, 0.9625], ["O", 0.6387, 0.8821, 0.8664], ["O", 0.3274, 0.1541, 0.9642], ["O", 0.8442, 0.1708, 0.9622], ["Al", 0.6556, 0.2676, 0.6941], ["O", 0.3764, 0.1362, 0.8107], ["O", 0.1735, 0.4817, 0.662], ["Sn", 0.5026, 0.8262, 0.9448], ["Al", 0.8192, 0.5556, 0.763], ["Sn", 0.8975, 0.689, 0.8814], ["Al", 0.7999, 0.4829, 0.6399], ["Al", 0.8624, 0.0116, 0.6397], ["O", 0.2806, 0.3886, 0.9027], ["N", 0.0161, 0.1812, 0.6598], ["O", 0.5243, 0.209, 0.6662], ["N", 0.3232, 0.7865, 0.6683], ["O", 0.2339, 0.3099, 0.7646], ["N", 0.7186, 0.9582, 0.7611], ["Sn", 0.8559, 0.3561, 0.9384], ["Al", 0.1695, 0.1783, 0.6353], ["O", 0.5585, 0.1573, 0.7688], ["N", 0.4918, 0.0192, 0.6214], ["N", 0.1796, 0.8388, 0.619], ["N", 0.513, 0.8103, 0.7171], ["O", 0.4585, 0.5984, 0.7646], ["Sn", 0.6822, 0.6669, 0.9451], ["Al", 0.2311, 0.8678, 0.6902], ["O", 0.1268, 0.1406, 0.8072], ["O", 0.7472, 0.1708, 0.8754], ["O", 0.0214, 0.1669, 0.871], ["O", 0.683, 0.1462, 0.7168], ["Al", 0.1741, 0.1451, 0.9497], ["Al", 0.4427, 0.1254, 0.7396], ["Sn", 0.0341, 0.0086, 0.8418], ["O", 0.2196, 0.117, 0.8636], ["O", 0.4483, 0.1256, 0.9068], ["Al", 0.3248, 0.0143, 0.6338], ["O", 0.7759, 0.7931, 0.7147], ["N", 0.0178, 0.4925, 0.8141], ["O", 0.7253, 0.4409, 0.7942], ["Al", 0.2848, 0.4807, 0.752], ["O", 0.1787, 0.1086, 0.9152], ["O", 0.8821, 0.5972, 0.7259], ["Al", 0.5493, 0.9782, 0.7037], ["Sn", 0.1548, 0.3079, 0.6913], ["Sn", 0.6783, 0.6818, 0.6407], ["O", 0.7043, 0.6293, 0.7643], ["Sn", 0.4961, 0.1574, 0.9453], ["Al", 0.7221, 0.8409, 0.8935], ["O", 0.6785, 0.3328, 0.6183], ["O", 0.8483, 0.8556, 0.6614], ["O", 0.328, 0.6589, 0.6182], ["O", 0.3092, 0.3108, 0.6613], ["N", 0.2923, 0.4783, 0.714], ["Al", 0.8443, 0.0202, 0.9491], ["Al", 0.3042, 0.967, 0.8242], ["Al", 0.5595, 0.5504, 0.7873], ["Sn", 0.8517, 0.1266, 0.7369], ["N", 0.6782, 0.8584, 0.6223], ["Al", 0.6328, 0.1801, 0.6421], ["N", 0.3291, 0.6487, 0.9576], ["O", 0.1916, 0.31, 0.9611], ["O", 0.7574, 0.7047, 0.9065], ["N", 0.0117, 0.0148, 0.6192]]}, "structure_after_r2scan": {"lattice_angstrom": [[9.567, 5.524, 0.0], [-9.567, 5.524, 0.0], [0.0, 0.0, 48.355]], "sites_fractional": [["Ga", 0.9941, 0.4987, 0.5826], ["Ga", 0.1654, 0.8329, 0.5797], ["Ga", 0.0, 0.0009, 0.58], ["Ga", 0.1671, 0.334, 0.5775], ["Ga", 0.3307, 0.667, 0.5788], ["Ga", 0.3284, 0.167, 0.579], ["Ga", 0.5016, 0.503, 0.5788], ["Ga", 0.6659, 0.8388, 0.5821], ["Ga", 0.4964, 0.0045, 0.5819], ["Ga", 0.665, 0.334, 0.5801], ["Ga", 0.8331, 0.6671, 0.5811], ["Ga", 0.8296, 0.1643, 0.5813], ["N", 0.1616, 0.6627, 0.5672], ["N", 0.3316, 0.0014, 0.5664], ["N", 0.164, 0.1671, 0.5654], ["N", 0.3342, 0.5026, 0.5662], ["N", 0.4979, 0.8367, 0.568], ["N", 0.4981, 0.3339, 0.5671], ["N", 0.6675, 0.6721, 0.5674], ["N", 0.8321, 0.0013, 0.5672], ["N", 0.6655, 0.1668, 0.5675], ["N", 0.8316, 0.4999, 0.567], ["N", 0.9988, 0.8334, 0.5667], ["N", 0.9967, 0.3333, 0.5682], ["Ga", 0.1652, 0.6657, 0.5268], ["Ga", 0.3335, 0.9999, 0.5265], ["Ga", 0.1661, 0.1659, 0.5258], ["Ga", 0.3339, 0.5007, 0.526], ["Ga", 0.5006, 0.8346, 0.5272], ["Ga", 0.5, 0.3332, 0.5266], ["Ga", 0.6679, 0.6685, 0.527], ["Ga", 0.8331, 0.0002, 0.5269], ["Ga", 0.6664, 0.1663, 0.527], ["Ga", 0.8336, 0.5004, 0.5269], ["Ga", 0.9997, 0.8332, 0.5267], ["Ga", 0.9986, 0.3335, 0.5271], ["N", 0.0, 0.5, 0.5133], ["N", 0.1667, 0.8333, 0.5133], ["N", 0.0, 0.0, 0.5133], ["N", 0.1667, 0.3333, 0.5133], ["N", 0.3333, 0.6667, 0.5133], ["N", 0.3333, 0.1667, 0.5133], ["N", 0.5, 0.5, 0.5133], ["N", 0.6667, 0.8333, 0.5133], ["N", 0.5, 0.0, 0.5133], ["N", 0.6667, 0.3333, 0.5133], ["N", 0.8333, 0.6667, 0.5133], ["N", 0.8333, 0.1667, 0.5133], ["Ga", 0.0, 0.5, 0.4728], ["Ga", 0.1667, 0.8333, 0.4728], ["Ga", 0.0, 0.0, 0.4728], ["Ga", 0.1667, 0.3333, 0.4728], ["Ga", 0.3333, 0.6667, 0.4728], ["Ga", 0.3333, 0.1667, 0.4728], ["Ga", 0.5, 0.5, 0.4728], ["Ga", 0.6667, 0.8333, 0.4728], ["Ga", 0.5, 0.0, 0.4728], ["Ga", 0.6667, 0.3333, 0.4728], ["Ga", 0.8333, 0.6667, 0.4728], ["Ga", 0.8333, 0.1667, 0.4728], ["N", 0.1667, 0.6667, 0.4596], ["N", 0.3333, 1.0, 0.4596], ["N", 0.1667, 0.1667, 0.4596], ["N", 0.3333, 0.5, 0.4596], ["N", 0.5, 0.8333, 0.4596], ["N", 0.5, 0.3333, 0.4596], ["N", 0.6667, 0.6667, 0.4596], ["N", 0.8333, 1.0, 0.4596], ["N", 0.6667, 0.1667, 0.4596], ["N", 0.8333, 0.5, 0.4596], ["N", 0.0, 0.8333, 0.4596], ["N", 1.0, 0.3333, 0.4596], ["Ga", 0.1667, 0.6667, 0.4191], ["Ga", 0.3333, 1.0, 0.4191], ["Ga", 0.1667, 0.1667, 0.4191], ["Ga", 0.3333, 0.5, 0.4191], ["Ga", 0.5, 0.8333, 0.4191], ["Ga", 0.5, 0.3333, 0.4191], ["Ga", 0.6667, 0.6667, 0.4191], ["Ga", 0.8333, 1.0, 0.4191], ["Ga", 0.6667, 0.1667, 0.4191], ["Ga", 0.8333, 0.5, 0.4191], ["Ga", 0.0, 0.8333, 0.4191], ["Ga", 1.0, 0.3333, 0.4191], ["N", 0.0, 0.5, 0.4059], ["N", 0.1667, 0.8333, 0.4059], ["N", 0.0, 0.0, 0.4059], ["N", 0.1667, 0.3333, 0.4059], ["N", 0.3333, 0.6667, 0.4059], ["N", 0.3333, 0.1667, 0.4059], ["N", 0.5, 0.5, 0.4059], ["N", 0.6667, 0.8333, 0.4059], ["N", 0.5, 0.0, 0.4059], ["N", 0.6667, 0.3333, 0.4059], ["N", 0.8333, 0.6667, 0.4059], ["N", 0.8333, 0.1667, 0.4059], ["Ga", 0.0, 0.5, 0.3654], ["Ga", 0.1667, 0.8333, 0.3654], ["Ga", 0.0, 0.0, 0.3654], ["Ga", 0.1667, 0.3333, 0.3654], ["Ga", 0.3333, 0.6667, 0.3654], ["Ga", 0.3333, 0.1667, 0.3654], ["Ga", 0.5, 0.5, 0.3654], ["Ga", 0.6667, 0.8333, 0.3654], ["Ga", 0.5, 0.0, 0.3654], ["Ga", 0.6667, 0.3333, 0.3654], ["Ga", 0.8333, 0.6667, 0.3654], ["Ga", 0.8333, 0.1667, 0.3654], ["N", 0.1667, 0.6667, 0.3522], ["N", 0.3333, 1.0, 0.3522], ["N", 0.1667, 0.1667, 0.3522], ["N", 0.3333, 0.5, 0.3522], ["N", 0.5, 0.8333, 0.3522], ["N", 0.5, 0.3333, 0.3522], ["N", 0.6667, 0.6667, 0.3522], ["N", 0.8333, 1.0, 0.3522], ["N", 0.6667, 0.1667, 0.3522], ["N", 0.8333, 0.5, 0.3522], ["N", 0.0, 0.8333, 0.3522], ["N", 1.0, 0.3333, 0.3522], ["H", 0.3333, 1.0, 0.3311], ["H", 0.1667, 0.1667, 0.3311], ["H", 0.3333, 0.5, 0.3311], ["H", 0.5, 0.8333, 0.3311], ["H", 0.6667, 0.6667, 0.3311], ["H", 0.6667, 0.1667, 0.3311], ["H", 0.8333, 0.5, 0.3311], ["H", 0.0, 0.8333, 0.3311], ["H", 1.0, 0.3333, 0.3311], ["Ga", 0.0036, 0.5029, 0.0005], ["Ga", 0.1722, 0.8357, 0.9993], ["Ga", 0.9987, 0.9971, 0.0016], ["Ga", 0.1685, 0.33, 0.0001], ["Ga", 0.3304, 0.6595, 0.9977], ["Ga", 0.3364, 0.1654, 0.0031], ["Ga", 0.5009, 0.4978, 0.9976], ["Ga", 0.6704, 0.8334, 0.0013], ["Ga", 0.5029, 0.9966, 0.0001], ["Ga", 0.6731, 0.3355, 0.998], ["Ga", 0.8395, 0.669, 0.0005], ["Ga", 0.8336, 0.168, 0.0007], ["N", 0.1701, 0.6674, 0.0129], ["N", 0.3372, 0.9989, 0.0139], ["N", 0.1674, 0.1645, 0.0138], ["N", 0.3341, 0.4964, 0.0126], ["N", 0.4985, 0.8276, 0.0129], ["N", 0.5053, 0.3344, 0.0125], ["N", 0.6677, 0.6639, 0.0131], ["N", 0.8356, 0.0023, 0.0142], ["N", 0.6678, 0.1673, 0.0134], ["N", 0.8356, 0.499, 0.0133], ["N", 0.0062, 0.8361, 0.014], ["N", 0.0039, 0.3348, 0.0125], ["Ga", 0.1677, 0.6671, 0.0533], ["Ga", 0.3336, 0.9989, 0.054], ["Ga", 0.1665, 0.1666, 0.0542], ["Ga", 0.3341, 0.5002, 0.0531], ["Ga", 0.4991, 0.8322, 0.0533], ["Ga", 0.5021, 0.3349, 0.0532], ["Ga", 0.6665, 0.6657, 0.0534], ["Ga", 0.8335, 0.0004, 0.0542], ["Ga", 0.6664, 0.1671, 0.0535], ["Ga", 0.8331, 0.4994, 0.0535], ["Ga", 0.0011, 0.8336, 0.0539], ["Ga", 0.0008, 0.3338, 0.0535], ["N", 0.0, 0.5, 0.0669], ["N", 0.1667, 0.8333, 0.0669], ["N", 0.0, 0.0, 0.0669], ["N", 0.1667, 0.3333, 0.0669], ["N", 0.3333, 0.6667, 0.0669], ["N", 0.3333, 0.1667, 0.0669], ["N", 0.5, 0.5, 0.0669], ["N", 0.6667, 0.8333, 0.0669], ["N", 0.5, 0.0, 0.0669], ["N", 0.6667, 0.3333, 0.0669], ["N", 0.8333, 0.6667, 0.0669], ["N", 0.8333, 0.1667, 0.0669], ["Ga", 0.0, 0.5, 0.1074], ["Ga", 0.1667, 0.8333, 0.1074], ["Ga", 0.0, 0.0, 0.1074], ["Ga", 0.1667, 0.3333, 0.1074], ["Ga", 0.3333, 0.6667, 0.1074], ["Ga", 0.3333, 0.1667, 0.1074], ["Ga", 0.5, 0.5, 0.1074], ["Ga", 0.6667, 0.8333, 0.1074], ["Ga", 0.5, 0.0, 0.1074], ["Ga", 0.6667, 0.3333, 0.1074], ["Ga", 0.8333, 0.6667, 0.1074], ["Ga", 0.8333, 0.1667, 0.1074], ["N", 0.1667, 0.6667, 0.1207], ["N", 0.3333, 1.0, 0.1207], ["N", 0.1667, 0.1667, 0.1207], ["N", 0.3333, 0.5, 0.1207], ["N", 0.5, 0.8333, 0.1207], ["N", 0.5, 0.3333, 0.1207], ["N", 0.6667, 0.6667, 0.1207], ["N", 0.8333, 1.0, 0.1207], ["N", 0.6667, 0.1667, 0.1207], ["N", 0.8333, 0.5, 0.1207], ["N", 0.0, 0.8333, 0.1207], ["N", 1.0, 0.3333, 0.1207], ["Ga", 0.1667, 0.6667, 0.1611], ["Ga", 0.3333, 1.0, 0.1611], ["Ga", 0.1667, 0.1667, 0.1611], ["Ga", 0.3333, 0.5, 0.1611], ["Ga", 0.5, 0.8333, 0.1611], ["Ga", 0.5, 0.3333, 0.1611], ["Ga", 0.6667, 0.6667, 0.1611], ["Ga", 0.8333, 1.0, 0.1611], ["Ga", 0.6667, 0.1667, 0.1611], ["Ga", 0.8333, 0.5, 0.1611], ["Ga", 0.0, 0.8333, 0.1611], ["Ga", 1.0, 0.3333, 0.1611], ["N", 0.0, 0.5, 0.1744], ["N", 0.1667, 0.8333, 0.1744], ["N", 0.0, 0.0, 0.1744], ["N", 0.1667, 0.3333, 0.1744], ["N", 0.3333, 0.6667, 0.1744], ["N", 0.3333, 0.1667, 0.1744], ["N", 0.5, 0.5, 0.1744], ["N", 0.6667, 0.8333, 0.1744], ["N", 0.5, 0.0, 0.1744], ["N", 0.6667, 0.3333, 0.1744], ["N", 0.8333, 0.6667, 0.1744], ["N", 0.8333, 0.1667, 0.1744], ["Ga", 0.0, 0.5, 0.2148], ["Ga", 0.1667, 0.8333, 0.2148], ["Ga", 0.0, 0.0, 0.2148], ["Ga", 0.1667, 0.3333, 0.2148], ["Ga", 0.3333, 0.6667, 0.2148], ["Ga", 0.3333, 0.1667, 0.2148], ["Ga", 0.5, 0.5, 0.2148], ["Ga", 0.6667, 0.8333, 0.2148], ["Ga", 0.5, 0.0, 0.2148], ["Ga", 0.6667, 0.3333, 0.2148], ["Ga", 0.8333, 0.6667, 0.2148], ["Ga", 0.8333, 0.1667, 0.2148], ["N", 0.1667, 0.6667, 0.2281], ["N", 0.3333, 1.0, 0.2281], ["N", 0.1667, 0.1667, 0.2281], ["N", 0.3333, 0.5, 0.2281], ["N", 0.5, 0.8333, 0.2281], ["N", 0.5, 0.3333, 0.2281], ["N", 0.6667, 0.6667, 0.2281], ["N", 0.8333, 1.0, 0.2281], ["N", 0.6667, 0.1667, 0.2281], ["N", 0.8333, 0.5, 0.2281], ["N", 0.0, 0.8333, 0.2281], ["N", 1.0, 0.3333, 0.2281], ["H", 0.3333, 1.0, 0.2492], ["H", 0.1667, 0.1667, 0.2492], ["H", 0.3333, 0.5, 0.2492], ["H", 0.5, 0.8333, 0.2492], ["H", 0.6667, 0.6667, 0.2492], ["H", 0.6667, 0.1667, 0.2492], ["H", 0.8333, 0.5, 0.2492], ["H", 0.0, 0.8333, 0.2492], ["H", 1.0, 0.3333, 0.2492], ["O", 0.8708, 0.9695, 0.8128], ["Sn", 0.6733, 0.0884, 0.7877], ["Sn", 0.3379, 0.4918, 0.6394], ["O", 0.9051, 0.5562, 0.9121], ["O", 0.4583, 0.3683, 0.7917], ["O", 0.0003, 0.031, 0.9626], ["O", 0.9546, 0.3075, 0.9129], ["O", 0.8855, 0.4427, 0.756], ["O", 0.0876, 0.82, 0.9007], ["N", 0.2374, 0.0149, 0.6672], ["O", 0.9987, 0.5125, 0.9615], ["O", 0.8201, 0.1507, 0.6209], ["Sn", 0.9458, 0.3192, 0.6478], ["N", 0.7826, 0.332, 0.6653], ["Sn", 0.0104, 0.8484, 0.6395], ["O", 0.2911, 0.8402, 0.8017], ["O", 0.7114, 0.5521, 0.6675], ["Sn", 0.2648, 0.0013, 0.8884], ["N", 0.6743, 0.3285, 0.9574], ["Sn", 0.0961, 0.7037, 0.8052], ["Al", 0.0342, 0.6026, 0.7403], ["O", 0.1687, 0.7091, 0.7166], ["N", 0.0303, 0.738, 0.6726], ["Sn", 0.4983, 0.8527, 0.6425], ["O", 0.2879, 0.1171, 0.7581], ["Sn", 0.6936, 0.8278, 0.8316], ["N", 0.5012, 0.9942, 0.9607], ["Al", 0.9864, 0.4065, 0.7788], ["Sn", 0.1474, 0.6621, 0.642], ["Al", 0.1707, 0.1587, 0.742], ["O", 0.491, 0.6576, 0.6608], ["Sn", 0.5791, 0.0426, 0.8535], ["Sn", 0.3302, 0.4835, 0.9387], ["O", 0.9878, 0.2731, 0.7165], ["O", 0.819, 0.0079, 0.9124], ["Al", 0.5464, 0.2677, 0.798], ["Sn", 0.8104, 0.4107, 0.8279], ["O", 0.506, 0.519, 0.6174], ["O", 0.585, 0.642, 0.8181], ["O", 0.9957, 0.0605, 0.7522], ["O", 0.6082, 0.0125, 0.6693], ["Sn", 0.6204, 0.7593, 0.7419], ["O", 0.299, 0.1469, 0.6169], ["N", 0.9769, 0.4931, 0.6234], ["O", 0.2176, 0.1828, 0.7078], ["O", 0.1046, 0.8752, 0.8294], ["N", 0.8547, 0.8447, 0.8626], ["N", 0.3699, 0.9601, 0.8581], ["Al", 0.2883, 0.2168, 0.7901], ["O", 0.6016, 0.9442, 0.8181], ["O", 0.1435, 0.5254, 0.761], ["N", 0.8922, 0.2132, 0.7798], ["Al", 0.1766, 0.2242, 0.8885], ["N", 0.6493, 0.2093, 0.8222], ["O", 0.9988, 0.6959, 0.7704], ["Sn", 0.3208, 0.662, 0.7013], ["Al", 0.3586, 0.1918, 0.6833], ["N", 0.5038, 0.4981, 0.9576], ["O", 0.1931, 0.333, 0.6154], ["Sn", 0.0145, 0.6956, 0.9416], ["O", 0.3822, 0.9846, 0.7141], ["O", 0.8099, 0.5413, 0.8547], ["O", 0.1762, 0.8389, 0.9612], ["Sn", 0.8513, 0.7008, 0.6945], ["O", 0.5508, 0.7485, 0.9133], ["Al", 0.8778, 0.1647, 0.8906], ["O", 0.502, 0.2615, 0.7144], ["Al", 0.9661, 0.0948, 0.7866], ["N", 0.6892, 0.8527, 0.9619], ["N", 0.8315, 0.6587, 0.6204], ["N", 0.8548, 0.6916, 0.9624], ["O", 0.6359, 0.8873, 0.8662], ["O", 0.3242, 0.1541, 0.9641], ["O", 0.8416, 0.1711, 0.9621], ["Al", 0.6457, 0.2651, 0.6941], ["O", 0.3689, 0.1366, 0.8107], ["O", 0.1674, 0.4783, 0.6618], ["Sn", 0.5, 0.8271, 0.9449], ["Al", 0.8097, 0.5583, 0.7629], ["Sn", 0.8916, 0.6912, 0.8817], ["Al", 0.7943, 0.4822, 0.64], ["Al", 0.8575, 0.0105, 0.6394], ["O", 0.2756, 0.3916, 0.9027], ["N", 0.0096, 0.1796, 0.6596], ["O", 0.5152, 0.2078, 0.6662], ["N", 0.3142, 0.7816, 0.6684], ["O", 0.2227, 0.3072, 0.7646], ["N", 0.7053, 0.957, 0.7607], ["Sn", 0.8524, 0.3544, 0.9387], ["Al", 0.1643, 0.1771, 0.635], ["O", 0.5494, 0.159, 0.7688], ["N", 0.4859, 0.0183, 0.6215], ["N", 0.174, 0.8361, 0.6189], ["N", 0.5028, 0.8066, 0.7171], ["O", 0.4467, 0.5973, 0.7647], ["Sn", 0.6808, 0.6686, 0.9452], ["Al", 0.2213, 0.8644, 0.6899], ["O", 0.1207, 0.143, 0.8077], ["O", 0.7383, 0.171, 0.8762], ["O", 0.0148, 0.1684, 0.8706], ["O", 0.6733, 0.1446, 0.7168], ["Al", 0.1715, 0.1468, 0.9497], ["Al", 0.4326, 0.1237, 0.7396], ["Sn", 0.0268, 0.0096, 0.8419], ["O", 0.213, 0.1185, 0.8637], ["O", 0.4431, 0.1261, 0.9069], ["Al", 0.3179, 0.012, 0.6337], ["O", 0.768, 0.7948, 0.7146], ["N", 0.0084, 0.4951, 0.8138], ["O", 0.7157, 0.4448, 0.7944], ["Al", 0.2738, 0.4784, 0.7521], ["O", 0.1748, 0.1121, 0.9151], ["O", 0.8733, 0.6, 0.7259], ["Al", 0.5401, 0.9755, 0.7042], ["Sn", 0.1466, 0.3066, 0.6911], ["Sn", 0.6726, 0.6808, 0.6404], ["O", 0.6921, 0.6286, 0.7638], ["Sn", 0.4924, 0.1576, 0.9454], ["Al", 0.7172, 0.8435, 0.8932], ["O", 0.6727, 0.3329, 0.6182], ["O", 0.8422, 0.854, 0.6615], ["O", 0.3227, 0.6565, 0.6183], ["O", 0.3025, 0.3082, 0.6614], ["N", 0.2827, 0.4755, 0.7142], ["Al", 0.8422, 0.0211, 0.949], ["Al", 0.2965, 0.968, 0.8242], ["Al", 0.5488, 0.5509, 0.7871], ["Sn", 0.8425, 0.1239, 0.7369], ["N", 0.6732, 0.8573, 0.6223], ["Al", 0.6233, 0.1815, 0.6419], ["N", 0.3268, 0.6491, 0.9576], ["O", 0.19, 0.3114, 0.9612], ["O", 0.7505, 0.7064, 0.9064], ["N", 0.0068, 0.0138, 0.6191]]}, "definitions": "The barrier for holes is the channel's valence edge less the insulator's, and that for electrons is the insulator's conduction edge less the channel's. By our own rule, the glass's valence edge passes over one filled level for every 20 anions, which in oxides usually puts it 0.2 to 0.7 eV under the highest, and with nitrogen can put it further. Its conduction edge passes over up to as many empty levels that are spread over fewer than ten atoms.", "notes_on_the_results": {"known_limit": "Against 12 measured cases on GaN and SiC, ten of this method's conduction edges were within about 0.8 eV, as often high as low. MgO's was about 3 eV too low, and that of an oxide of Al and Ti 1.5 eV too high. So a change in the barrier for electrons between insulators was no better than predicting none. "}, "run_times": ["r²SCAN and HSE06 on the channel's crystal (4 atoms): 11 s on 16 vCPUs (Intel Xeon).", "melt, quench and vibrations of the glass with PET-MAD, 6 runs (121 atoms): 2,800 to 3,407 s each on 4 vCPUs (AMD EPYC).", "r²SCAN relaxation of the glass in the DFT code, 6 runs (121 atoms): 227 to 427 s each on 16 vCPUs (AMD EPYC).", "levels of the glass in the DFT code, once with HSE06 and twice with dielectric-dependent PBE0, 6 runs (121 atoms): 263 to 874 s each on 16 vCPUs (AMD EPYC, Intel Xeon).", "melt and quench of the insulator on the channel with PET-MAD, 10 runs (302 atoms): 871 to 1,861 s each on 16 vCPUs (AMD EPYC, Intel Xeon).", "r²SCAN relaxation of the stack in the DFT code, 10 runs (392 atoms): 388 to 1,066 s each on 16 vCPUs (AMD EPYC, Intel Xeon)."]}